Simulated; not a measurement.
{"formula": "IrSb", "space_group": "P6_3/mmc", "property": "plasma frequency and Fermi velocity", "method": {"name": "r²SCAN", "program": "The DFT code and BoltzTraP2 26.3.1", "known_error": "In our tests on 28 metals, its plasma frequencies missed the measured ones by 13% in the median and were mostly too high, most of all in the magnets Fe and FeSn, at 1.7 and 2.6 times the measured."}, "notes": ["BoltzTraP2 interpolated the bands from 504 irreducible k-points. The sums over the Fermi surface are at 300 K, without spin–orbit coupling. The plasma frequency is Drude's, unscreened. All electrons are taken to have one mean free path λ, which isn't calculated. Correlations that make electrons heavier are left out."], "values": {"plasma_frequency_eV": 6.65, "rms_fermi_velocity_1e5_m_per_s": 8.62, "resistivity_times_mean_free_path_1e-16_ohm_m2": 9.89, "lowest_plasma_frequency_eV": 6.29, "highest_plasma_frequency_eV": 6.83, "resistivity_times_mean_free_path_along_best_axis_1e-16_ohm_m2": 9.67, "resistivity_times_mean_free_path_along_worst_axis_1e-16_ohm_m2": 10.4}, "structure": {"cell": {"a": 4.029, "c": 5.561}, "sites": [["Ir", "2a", 0, 0, 0], ["Sb", "2c", "1/3", "2/3", 0.25]], "relaxed_in": "r²SCAN", "starting_structure": "a calculated one from the Materials Project"}, "ground_state": {"method": "r²SCAN", "program": "dft", "energy_above_hull_meV_per_atom": 95, "magnetic_order": "none"}, "notes_on_the_results": {"notes": ["The plasma frequency is 6.83 eV in the ab plane and 6.29 along c, with a root mean square of 6.65.", "The resistivity times λ is 9.67 × 10⁻¹⁶ Ω m² in the ab plane and 10.4 along c, with a harmonic mean of 9.89."]}, "run_times": {"this_property": ["r²SCAN single point with band energies, 5 runs (4 atoms, 700 k-points): from 8 s (bands at 95 k-points) to 12 s (bands at 504 k-points) on 4 vCPUs (AMD EPYC), summing to 52 s.", "BoltzTraP2, band interpolation and Boltzmann transport, 3 runs (4 atoms, 4 bands): from 10 s (210 irreducible k-points) to 16 s (504 irreducible k-points) on 4 vCPUs (Intel Xeon), summing to 37 s.", "Together these used 5.9 vCPU-minutes."]}}